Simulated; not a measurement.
{"formula": "RbTl3Pa2Se6", "space_group": "C2/m", "property": "relaxed structure and formation energy", "method": {"name": "r²SCAN+rVV10", "program": "dft", "known_error": "On compounds of Pa to Cm in our tests, with or without rVV10, it missed over 50 measured formation enthalpies by 0.07 to 0.08 eV per atom and 147 volumes by 2.2% on average. Its competing phases and elements may have used any of our builds. Put on one zero, their energies agreed within 0.13 meV per atom in nine of ten, but about one magnetic run in fifty ended in another state."}, "notes": ["A learned potential took the relaxation's first steps, and DFT finished it. No distortion of lower symmetry was looked for, except any that an order of spins or orbitals brings, so the crystal may be unstable against one.", "The values with spin–orbit coupling rest on a further run, with no atom moved and the spins started along c. All the others leave it out. With Pa to Cm we haven't tested the coupling's effect on the formation energy against measurement, and it can differ much between functionals and between programs.", "The hull is built from a list of measured and predicted phases of these elements, in the same method. Most of those were relaxed by a learned potential and then loosely by DFT, which in a few left the potential's cell as it was.", "In our tests the cohesive energies of Th to Cm missed by up to 1 eV per atom.", "Without spin–orbit coupling, which lowers free atoms of Tl, Pb, Bi and Po, the cohesive energy is too high.", "A label such as Tl1 counts that element's sites, in the structure's order.", "The formation energy is relative to bcc Rb, hcp Tl, tetragonal Pa and trigonal Se.", "Our list of phases has no other structure of this formula, so none was compared.", "Few compounds of Pa have been made, so a missing competing phase is likelier than usual.", "A partly filled 5f shell has several states in r²SCAN, and a calculation can end in one that is up to 0.1 eV per atom above the lowest, with another gap and another ranking of the magnetic orders.", "The moments on protactinium are the spins alone, without the orbital moment, which opposes the spin and is usually as large or larger. The real moments on protactinium, and their order, may be quite different, or they may vanish.", "Protactinium has no stable isotope, so this crystal is radioactive.", "Its gap is called direct or indirect in the zone of the magnetic cell, which is twice as large as the crystal's primitive cell and folds its bands. r²SCAN puts the filled 5f levels of protactinium too high and the empty ones too low, so the real gap may be much wider than r²SCAN's.", "Its band edges weren't searched for again with spin–orbit coupling, so its gap with that may be too wide. Its two gaps alone don't show whether spin–orbit coupling has inverted the bands.", "With spin–orbit coupling a gap in r²SCAN+rVV10 is usually too narrow, unless the bands are inverted, so it needn't be nearer the real one than the gap without.", "r²SCAN+rVV10 can choose the wrong magnetic order, or give one to a crystal that really has none."], "structure": {"cell": {"a": 19.741, "b": 4.317, "c": 9.184, "beta": 103.25}, "sites": [["Rb", "2a", 0, 0, 0], ["Tl", "2c", 0, 0, 0.5], ["Tl", "4i", 0.3453, 0, 0.1717], ["Pa", "4i", 0.3285, 0, 0.6679], ["Se", "4i", 0.1758, 0, 0.5557], ["Se", "4i", 0.1828, 0, 0.1285], ["Se", "4i", 0.468, 0, 0.7249]], "relaxed_in": "r²SCAN+rVV10", "before_relaxation": {"source": "a calculated one from the Alexandria database", "space_group": "C2/m", "cell": {"a": 20.198, "b": 4.272, "c": 9.385, "beta": 103.77}, "sites": [["Rb", "2a", 0, 0, 0], ["Tl", "2c", 0, 0, 0.5], ["Tl", "4i", 0.3383, 0, 0.1715], ["Pa", "4i", 0.3262, 0, 0.6596], ["Se", "4i", 0.1773, 0, 0.5574], ["Se", "4i", 0.1815, 0, 0.1367], ["Se", "4i", 0.463, 0, 0.7204]]}}, "values": {"formation_energy_eV_per_atom": -1.165, "energy_above_hull_meV_per_atom": 55, "cohesive_energy_eV_per_atom": 4.32, "band_gap_eV": 0.56, "gap_is_direct": true, "least_direct_gap_eV": 0.56, "density_g_per_cm3": 7.13, "volume_Å3_per_atom": 31.74, "magnetic_order": "antiferromagnetic", "kind_of_order_is_decided_in_this_method": true, "net_moment_μB_per_formula_unit": 0.0, "formation_energy_with_spin_orbit_eV_per_atom": -1.127, "band_gap_with_spin_orbit_eV": 0.37, "dimensions_of_bonding": 3, "is_polar": false, "nearest_neighbours_Å": {"Pa–Se": 2.68, "Tl–Se": 3.14, "Rb–Se": 3.27}, "neighbours": {"Rb": "6 Se (4 at 3.27 and 2 at 3.53 Å) [RbSe₆ octahedron, angles 75 to 105°]", "Tl1": "6 Se (4 at 3.15 and 2 at 3.39 Å) [TlSe₆ octahedron, angles 75 to 105°]", "Tl2": "6 Se at 3.14 to 3.59 Å [TlSe₆ octahedron, uneven bonds, angles 78 to 100°]", "Pa": "6 Se at 2.68 to 2.97 Å [PaSe₆ octahedron, uneven bonds, angles 84 to 96°]", "Se1": "3 Pa (1 at 2.95 and 2 at 2.97 Å) and 3 Tl (1 at 3.39 and 2 at 3.40 Å)", "Se2": "2 Pa at 2.90 Å, 3 Tl (1 at 3.14 and 2 at 3.44 Å) and 1 Rb at 3.53 Å", "Se3": "1 Pa at 2.68 Å, 3 Tl (2 at 3.15 and 1 at 3.59 Å) and 2 Rb at 3.27 Å"}, "lowest_mixture_of_other_formulas": [{"formula": "Rb2Pa2Se5", "space_group": "Cmce", "share_of_atoms": 0.375, "formation_energy_eV_per_atom": -1.65, "structure_is_from": "Alexandria"}, {"formula": "Tl4PaSe4", "space_group": "C2/m", "share_of_atoms": 0.375, "formation_energy_eV_per_atom": -0.884, "structure_is_from": "Alexandria"}, {"formula": "Tl2PaSe3", "space_group": "Fddd", "share_of_atoms": 0.25, "formation_energy_eV_per_atom": -1.08, "structure_is_from": "Alexandria"}], "energy_above_that_mixture_meV_per_atom": 55}, "notes_on_the_results": {"notes": ["Through its 6 Se, Tl1 shares edges with 6 Tl and 4 Pa, and corners with 2 Pa. Through its 6 Se, Tl2 shares edges with 6 Tl and 4 Pa, and corners with 5 Pa. Through its 6 Se, Pa shares edges with 6 Tl and 4 Pa, and corners with 6 Tl. That count leaves out Rb."]}, "run_times": {"relaxation_and_ground_state": ["The learned potential PET-MAD, first guess at the structure, which DFT may not use (12 atoms): 9 s on 4 vCPUs (AMD EPYC).", "r²SCAN+rVV10 single point (12 atoms, 24 k-points, spin-polarised): 26 s on 4 vCPUs (Intel Xeon).", "r²SCAN+rVV10 single point, 14 runs (light settings): from 14 s (12 atoms, 96 k-points) to 92 s (24 atoms, 60 k-points, spin-polarised) on 16 vCPUs, summing to 7.9 min.", "r²SCAN+rVV10 relaxation, 4 runs (spin-polarised): from 63 s (12 atoms, 108 k-points, 9 steps) to 3.2 min (24 atoms, 36 k-points, 8 steps) on 16 vCPUs (Intel Xeon), summing to 6.7 min.", "r²SCAN+rVV10 single point with band energies, 3 runs (24 atoms, spin-polarised): from 57 s (18 k-points, bands at 14 k-points) to 6.5 min (60 k-points, bands at 45 k-points) on 16 vCPUs (Intel Xeon), summing to 11 min.", "r²SCAN+rVV10+SOC single point with band energies (24 atoms, 18 k-points, bands at 14 k-points): 3.1 min on 16 vCPUs (Intel Xeon).", "Together these used 7.8 vCPU-hours."]}}